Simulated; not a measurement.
{"material": "amorphous Si₄₈Sr₄₀Ta₁₂ oxynitride with 14% N", "family": "silicate, aluminate and oxynitride glasses", "design": {"Al": 0, "Mg": 0, "Sr": 40, "La": 0, "Y": 0, "Sc": 0, "Ta": 12, "Ti": 0, "nitrogen": 14}, "nominal_atomic_percent": {"Si": 18.81, "Sr": 15.68, "Ta": 4.7, "O": 52.29, "N": 8.51}, "method": "A learned potential (a NEP fitted to r²SCAN) cooled 16 melts of about 400 atoms from 3710 K at 7 K/ps in LAMMPS. Anions were kept from pairing in the melts, and any percentage of N in the name is of the anions. The densities and neighbours are the potential's, at 300 K, over the 16 that stayed amorphous. The mean coordination counts the anions around a cation, which lie within 2.1 Å of Si, 3.3 Å of Sr and 2.6 Å of Ta, or 0.1 Å more for nitrogen. The neighbours are counted in the same way. The rest are means over small cells, which the potential quenched faster. r²SCAN in the DFT code relaxed the atoms without spin, in a cell whose volume the potential had set, and HSE06 was run on the result. A gap lies between a cell's highest filled and lowest empty levels at Γ, so tail and defect states count. The formation energy is from the elements' crystals and O₂ and N₂ molecules, with no correction. The quench is many orders of magnitude faster than any real melt's, and the glass has no hydrogen or pores, so a deposited film may be denser or lighter. This composition may crystallise, unmix or lose nitrogen when it is really melted.", "check_against_measurements": {"summary": "This method's density was compared with 56 measurements on bulk silicate, aluminate and oxynitride glasses, of which 23 were new after the potential's last refit. It was 4% low on average and 11% low at worst, in the only glass with Ta, and a change between two glasses was off by 3.7% (root mean square). Only one glass had Ti, and every one with nitrogen also had Mg, Sr, Sc, Y or La. The number density is the same quantity over the known mean mass, so it has the same errors. No deposited film was compared, and nor was any gap, formation energy or coordination number.", "properties": {"density": {"bar": "met", "least_change_taken_as_resolved": "8%"}, "number density": {"bar": "met", "least_change_taken_as_resolved": "8%"}}}, "density_g_per_cm3": {"mean": 4.11, "standard_error": 0.015}, "atoms_per_nm3": {"mean": 66.736, "standard_error": 0.21}, "mean_coordination": {"mean": 5.354, "standard_error": 0.018}, "formation_energy_ev_per_atom": {"mean": -2.83, "standard_error": 0.014}, "r2scan_gap_ev": {"mean": 3.426, "standard_error": 0.181}, "hse06_gap_ev": {"mean": 4.388, "standard_error": 0.17}, "each_glass_density_g_per_cm3": [4.14, 4.146, 4.047, 4.124, 4.198, 3.972, 4.101, 4.049, 4.094, 4.174, 4.134, 4.045, 4.183, 4.117, 4.111, 4.127], "neighbours": {"Si": {"O": {"number": 3.242, "distance_angstrom": 1.645}, "N": {"number": 0.758, "distance_angstrom": 1.708}}, "Sr": {"O": {"number": 6.213, "distance_angstrom": 2.671}, "N": {"number": 0.774, "distance_angstrom": 2.845}}, "Ta": {"O": {"number": 4.11, "distance_angstrom": 2.007}, "N": {"number": 1.223, "distance_angstrom": 2.006}}}, "small_cells": {"asked": 6, "relaxed": 6, "with_hse06": 6, "whose_relaxation_ended_early": 0, "with_crystalline_order": 0}, "run_times": ["a learned potential's quench at 7 K/ps in LAMMPS, 4 melts to a run, 4 runs (399 to 403 atoms): 2,641 to 2,689 s each on 4 vCPUs (AMD EPYC).", "a learned potential's quench of 6 small cells in LAMMPS (81 atoms): 314 s on 4 vCPUs (AMD EPYC).", "r²SCAN relaxation, 6 runs (77 to 84 atoms): 45 to 109 s each on 16 vCPUs (Intel Xeon).", "r²SCAN single point, 6 runs (77 to 84 atoms): 6 to 13 s each on 16 vCPUs (Intel Xeon).", "HSE06 single point, 6 runs (77 to 84 atoms): 13 to 25 s each on 16 vCPUs (AMD EPYC, Intel Xeon)."]}